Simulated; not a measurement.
{"formula": "BaZn2Ge2", "space_group": "I4/mmm", "property": "relaxed structure and formation energy", "method": {"name": "r²SCAN", "program": "dft", "known_error": "On alloys and other crystals with few anions or none in our tests, it missed measured formation enthalpies by 0.05 eV per atom and volumes by 1.5% on average. Its competing phases and elements may have used one too. Put on one zero, their energies agreed within 0.13 meV per atom in nine of ten, but about one magnetic run in fifty ended in another state."}, "notes": ["A learned potential took the relaxation's first steps, and DFT finished it. No distortion of lower symmetry was looked for, except any that an order of spins or orbitals brings, so the crystal may be unstable against one.", "The hull is built from a list of measured and predicted phases of these elements, in the same method. Most of those were relaxed by a learned potential and then loosely by DFT, which in a few left the potential's cell as it was.", "The states at the Fermi level are averaged over about 0.1 eV.", "The formation energy is relative to bcc Ba, hcp Zn and diamond Ge.", "The relaxed crystal is itself among the listed phases, one from the Materials Project."], "caution": "Some of these results are doubtful; see the notes after them.", "structure": {"cell": {"a": 4.547, "c": 10.449}, "sites": [["Ba", "2a", 0, 0, 0], ["Zn", "4d", 0, 0.5, 0.25], ["Ge", "4e", 0, 0, 0.3763]], "relaxed_in": "r²SCAN", "before_relaxation": {"source": "a calculated one from the Materials Project", "space_group": "I4/mmm", "cell": {"a": 4.547, "c": 10.505}, "sites": [["Ba", "2a", 0, 0, 0], ["Zn", "4d", 0, 0.5, 0.25], ["Ge", "4e", 0, 0, 0.3762]]}}, "values": {"formation_energy_eV_per_atom": -0.446, "energy_above_hull_meV_per_atom": 0, "cohesive_energy_eV_per_atom": 2.99, "band_gap_eV": 0.0, "states_at_fermi_level_per_eV_per_atom": 0.16, "unenhanced_sommerfeld_coefficient_mJ_per_K2_per_mol_of_atoms": 0.37, "density_g_per_cm3": 6.35, "volume_Å3_per_atom": 21.6, "magnetic_order": "none", "dimensions_of_bonding": 3, "is_polar": false, "nearest_neighbours_Å": {"Ge–Ge": 2.59, "Zn–Ge": 2.63, "Ba–Zn": 3.46}, "neighbours": {"Ba": "8 Zn at 3.46 Å and 8 Ge at 3.47 Å [2 more Ge at 3.93 Å]", "Zn": "4 Ge at 2.63 Å, 4 Zn at 3.22 Å and 4 Ba at 3.46 Å", "Ge": "1 Ge at 2.59 Å, 4 Zn at 2.63 Å and 4 Ba at 3.47 Å [1 more Ba at 3.93 Å]"}, "lowest_mixture_of_other_formulas": [{"formula": "BaGe2", "space_group": "Pnma", "share_of_atoms": 0.508, "formation_energy_eV_per_atom": -0.631, "structure_is_from": "the Materials Project"}, {"formula": "BaZn13", "space_group": "Fm-3c", "share_of_atoms": 0.431, "formation_energy_eV_per_atom": -0.216, "structure_is_from": "the Materials Project"}, {"formula": "Ge", "share_of_atoms": 0.061}], "energy_above_that_mixture_meV_per_atom": -32}, "notes_on_the_results": {"notes": ["By learned potentials' estimate, a mixture with Ba₄Zn₃Ge₂₀ (structure by analogy, space group Ama2), which is large and not calculated here, lies about 3 meV per atom below the lowest calculated mixture of competing phases. The estimate rests on a structure that a learned potential relaxed, and DFT didn't.", "Learned potentials relaxed some other structures of this formula and put them higher, and DFT didn't calculate them, so one may still be lower. The nearest is in space group P4/nmm, and is estimated to lie about 5 meV per atom higher.", "No lower state came from starting with parallel spins.", "Its electrons could fill whole bands, but these overlap the next by at least 0.92 eV."]}, "run_times": {"relaxation_and_ground_state": ["The learned potential PET-MAD, first guess at the structure, which DFT may not use (5 atoms): 12 s on 4 vCPUs (AMD EPYC).", "r²SCAN single point, 5 runs (5 atoms): from 6 s (288 k-points, spin-polarised, light settings) to 11 s (864 k-points) on 4 vCPUs (AMD EPYC), summing to 42 s.", "r²SCAN relaxation (5 atoms, 400 k-points, 5 steps): 13 s on 4 vCPUs (AMD EPYC).", "r²SCAN single point with band energies (5 atoms, 400 k-points, bands at 199 k-points): 18 s on 4 vCPUs (AMD EPYC).", "Together these used 5.7 vCPU-minutes."]}}